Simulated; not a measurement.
{"formula": "Hf2ZrFe2Pd2As4", "space_group": "Pm", "property": "electric field gradients and quadrupole couplings", "method": {"name": "r²SCAN", "program": "dft", "known_error": "In our tests on 74 crystals, none a known magnet or with a U, 83 quadrupole couplings lay typically 10% from the measured ones, but small ones can be far off, and in four salts with nearly degenerate d orbitals Fe's Mössbauer splittings were mostly 1.6 to 3 times too large."}, "notes": ["The gradients are for atoms at rest. Vzz is the tensor's principal value of largest size. A coupling is the size of eQVzz/h, for the isotope's tabulated quadrupole moment Q (Stone, IAEA, INDC(NDS)-0833, 2021). A site's number counts its element's sites in the structure's order.", "Spin–orbit coupling is left out, which can move the gradients at and beside Hf. In our tests it moved some heavy elements' by next to nothing, and Bi's in Bi₂Se₃ by over half.", "The gradients are those of the magnetic state, whose order, uneven filling of the orbitals or slight distortion can give a site a gradient or an asymmetry that the structure's symmetry forbids. Where it makes a site's atoms differ, the largest is given. An NQR line leaves out the hyperfine field of that order, which would split it.", "The remaining notes are on the crystal's structure and ground state.", "r²SCAN puts the magnetic metals Cr, Fe and Co too low in energy beside many of their compounds, so one that has been made can seem unstable, most of all where that element is among its competing phases.", "r²SCAN can give a metal moments that are too large, or that the real one lacks, and can choose the wrong order."], "caution": "Some of these results are doubtful; see the notes after them.", "structure": {"cell": {"a": 6.575, "b": 3.831, "c": 7.585, "beta": 88.5}, "sites": [["Hf", "1a", 0, 0, 0], ["Hf", "1b", 0.4153, 0.5, 0.5024], ["Zr", "1a", 0.5055, 0, 0.1369], ["Fe", "1a", 0.5654, 0, 0.7782], ["Fe", "1b", 0.3466, 0.5, 0.8642], ["Pd", "1a", 0.1011, 0, 0.3829], ["Pd", "1b", 0.8027, 0.5, 0.2582], ["As", "1a", 0.1944, 0, 0.698], ["As", "1a", 0.7082, 0, 0.4717], ["As", "1b", 0.2123, 0.5, 0.1761], ["As", "1b", 0.7263, 0.5, 0.9186]], "relaxed_in": "r²SCAN", "starting_structure": "a calculated one from the Open Quantum Materials Database"}, "values": {"sites": {"Hf1": {"Vzz_1e21_V_per_m2": -7.55, "asymmetry": 0.25, "isotope": "177Hf", "quadrupole_coupling_size_MHz": 615, "highest_NQR_line_MHz": 131}, "Hf2": {"Vzz_1e21_V_per_m2": -11.2, "asymmetry": 1.0, "isotope": "177Hf", "quadrupole_coupling_size_MHz": 913, "highest_NQR_line_MHz": 175}, "Zr": {"Vzz_1e21_V_per_m2": -4.62, "asymmetry": 0.22, "isotope": "91Zr", "quadrupole_coupling_size_MHz": 19.6, "highest_NQR_line_MHz": 5.84}, "Fe1": {"Vzz_1e21_V_per_m2": -1.99, "asymmetry": 0.25}, "Fe2": {"Vzz_1e21_V_per_m2": 2.71, "asymmetry": 0.51}, "Pd1": {"Vzz_1e21_V_per_m2": null}, "Pd2": {"Vzz_1e21_V_per_m2": null}, "As1": {"Vzz_1e21_V_per_m2": -11.1, "asymmetry": 0.96, "Vzz_axis": "towards a neighbouring Hf", "isotope": "75As", "quadrupole_coupling_size_MHz": 83.6, "highest_NQR_line_MHz": 47.7}, "As2": {"Vzz_1e21_V_per_m2": 2.81, "asymmetry": 0.71, "Vzz_axis": "at 42° to its shortest bond (to Fe)", "isotope": "75As", "quadrupole_coupling_size_MHz": 21.2, "highest_NQR_line_MHz": 11.4}, "As3": {"Vzz_1e21_V_per_m2": 6.7, "asymmetry": 0.08, "Vzz_axis": "towards a neighbouring Fe", "isotope": "75As", "quadrupole_coupling_size_MHz": 50.4, "highest_NQR_line_MHz": 25.2}, "As4": {"Vzz_1e21_V_per_m2": 11.8, "asymmetry": 0.1, "Vzz_axis": "towards a neighbouring Pd", "isotope": "75As", "quadrupole_coupling_size_MHz": 88.8, "highest_NQR_line_MHz": 44.5}}}, "ground_state": {"method": "r²SCAN", "program": "dft", "energy_above_hull_meV_per_atom": 49, "magnetic_order": "ferromagnetic"}, "notes_on_the_results": {"notes": ["In 10²¹ V/m², Vzz comes out as −2.76 (asymmetry 0.54) at Pd1 and +2.03 (asymmetry 0.05) at Pd2. That isn't given as a value, since it's what is left of large parts that cancel, on which our codes have disagreed.", "By Löwdin's projections, As1's p orbital along the axis of Vzz holds 1.35 electrons, and the two across it 1.25 each on average; As3's p orbital along the axis of Vzz holds 1.28 electrons, and the two across it 1.31 each on average; As4's p orbital along the axis of Vzz holds 1.21 electrons, and the two across it 1.33 each on average. These counts move charge from anions to cations, so they compare only between sites with like neighbours, and to about 0.03 electron. In our tests an imbalance of under 0.2 electron followed the gradient poorly.", "At Hf1, Hf2, Zr, Fe1 and Fe2, a coarser mesh of k-points may change the gradient by up to a quarter, or by 0.04 × 10²¹ V/m² where it is small.", "Where the asymmetry is near 1, Vzz's sign and axis say little."]}, "run_times": {"this_property": ["r²SCAN single point with electric field gradients, 2 runs (11 atoms, spin-polarised): 2.1 min (480 k-points) and 3.3 min (924 k-points) on 16 vCPUs (AMD EPYC).", "r²SCAN single point (11 atoms, 480 k-points, spin-polarised): 2.4 min on 16 vCPUs (AMD EPYC).", "Together these used 2.1 vCPU-hours."]}}